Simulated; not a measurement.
{"formula": "Y2RhGa3", "space_group": "Cm", "property": "electric field gradients and quadrupole couplings", "method": {"name": "r²SCAN", "program": "dft", "known_error": "In our tests on 74 crystals, 83 quadrupole couplings of various elements lay typically 10% from the measured ones, and within 25% four times in five, though small ones can be far off."}, "notes": ["The gradients are for atoms at rest. Vzz is the tensor's principal value of largest size. A coupling is the size of eQVzz/h, for the isotope's tabulated quadrupole moment Q (Stone, IAEA, INDC(NDS)-0833, 2021). A site's number counts its element's sites in the structure's order."], "caution": "Some of these results are doubtful; see the notes after them.", "structure": {"cell": {"a": 10.394, "b": 4.277, "c": 7.095, "beta": 131.55}, "sites": [["Y", "2a", 0, 0, 0], ["Y", "2a", 0.094, 0, 0.6014], ["Rh", "2a", 0.3865, 0, 0.6016], ["Ga", "2a", 0.3807, 0, 0.2087], ["Ga", "2a", 0.7029, 0, 0.0015], ["Ga", "2a", 0.7162, 0, 0.4158]], "relaxed_in": "r²SCAN", "starting_structure": "a calculated one from the Alexandria database"}, "values": {"sites": {"Y1": {"Vzz_1e21_V_per_m2": 4.11, "asymmetry": 0.5}, "Y2": {"Vzz_1e21_V_per_m2": 5.81, "asymmetry": 0.92}, "Rh": {"Vzz_1e21_V_per_m2": 3.73, "asymmetry": 0.47}, "Ga1": {"Vzz_1e21_V_per_m2": -2.39, "asymmetry": 0.98, "isotope": "69Ga", "quadrupole_coupling_size_MHz": 9.9, "highest_NQR_line_MHz": 5.68}, "Ga2": {"Vzz_1e21_V_per_m2": 4.06, "asymmetry": 0.98, "isotope": "69Ga", "quadrupole_coupling_size_MHz": 16.8, "highest_NQR_line_MHz": 9.65}, "Ga3": {"Vzz_1e21_V_per_m2": 7.43, "asymmetry": 0.83, "Vzz_axis": "at 82° to its shortest bond (to Rh)", "isotope": "69Ga", "quadrupole_coupling_size_MHz": 30.7, "highest_NQR_line_MHz": 17.0}}}, "ground_state": {"method": "r²SCAN", "program": "dft", "energy_above_hull_meV_per_atom": 37, "magnetic_order": "none"}, "notes_on_the_results": {"notes": ["By Löwdin's projections, Ga1's p orbital along the axis of Vzz holds 0.83 electrons, and the two across it 0.76 each on average; Ga2's p orbital along the axis of Vzz holds 0.77 electrons, and the two across it 0.82 each on average; Ga3's p orbital along the axis of Vzz holds 0.67 electrons, and the two across it 0.82 each on average. These counts move charge from anions to cations, so they compare only between sites with like neighbours, and to about 0.03 electron. In our tests an imbalance of under 0.2 electron followed the gradient poorly.", "At Y1, Y2 and Rh, a coarser mesh of k-points may change the gradient by up to a quarter, or by 0.04 × 10²¹ V/m² where it is small.", "Where the asymmetry is near 1, Vzz's sign and axis say little."]}, "run_times": {"this_property": ["r²SCAN single point with electric field gradients, 2 runs (6 atoms): 23 s (1,728 k-points) and 47 s (3,456 k-points) on 16 vCPUs (AMD EPYC).", "r²SCAN single point (6 atoms, 768 k-points): 46 s on 4 vCPUs (AMD EPYC).", "Together these used 22 vCPU-minutes."]}}